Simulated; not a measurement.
{"formula": "BaMgIr", "space_group": "P4/nmm", "property": "electric field gradients and quadrupole couplings", "method": {"name": "r²SCAN", "program": "dft", "known_error": "These runs use's own PAW data, which differ from the ground state's."}, "notes": ["The gradients are for atoms at rest. Vzz is the tensor's principal value of largest size. A coupling is the size of eQVzz/h, for the isotope's tabulated quadrupole moment Q (Stone, IAEA, INDC(NDS)-0833, 2021).", "Spin–orbit coupling is left out, which can move the gradients at and beside Ir. In our tests it moved some heavy elements' by next to nothing, and Bi's in Bi₂Se₃ by over half."], "caution": "Some of these results are doubtful; see the notes after them.", "structure": {"origin_choice": 2, "cell": {"a": 4.304, "c": 8.21}, "sites": [["Ba", "2c", 0.25, 0.25, 0.3356], ["Mg", "2a", 0.75, 0.25, 0], ["Ir", "2c", 0.25, 0.25, 0.7973]], "relaxed_in": "r²SCAN", "starting_structure": "a calculated one from the Alexandria database"}, "values": {"sites": {"Ba": {"Vzz_1e21_V_per_m2": -2.21, "asymmetry": 0.0, "isotope": "137Ba", "quadrupole_coupling_size_MHz": 12.6, "highest_NQR_line_MHz": 6.29}, "Mg": {"Vzz_1e21_V_per_m2": -0.03}, "Ir": {"Vzz_1e21_V_per_m2": -7.14, "asymmetry": 0.0, "Vzz_axis": "along c", "isotope": "191Ir", "quadrupole_coupling_size_MHz": 141, "highest_NQR_line_MHz": 70.5}}}, "ground_state": {"method": "r²SCAN", "program": "dft", "energy_above_hull_meV_per_atom": 61, "magnetic_order": "none"}, "notes_on_the_results": {"notes": ["By Löwdin's projections in the DFT code, Ir's d orbitals hold 8.59 electrons, and dxy + dx²−y² − (dxz + dyz)/2 − dz² is 0.00, with z along the axis of Vzz. These counts move charge from anions to cations, so they compare only between sites with like neighbours, and to about 0.03 electron. A positive imbalance makes Vzz more positive, but uneven p orbitals, which aren't counted, often outweigh it.", "The gradient at Ir is less sure than the known error says.", "At Ba and Mg, a coarser mesh of k-points may change the gradient by up to a quarter, or by 0.04 × 10²¹ V/m² where it is small.", "At Mg the asymmetry comes out as 0.00, and 25Mg's coupling and highest NQR line as 0.164 and 0.049 MHz. Only Vzz is given as a value, and it shows only that the gradient is near zero, since in a metal so small a one may be mostly the k-mesh's noise."]}, "run_times": {"this_property": ["r²SCAN single point with electric field gradients (6 atoms, 2,560 k-points): 1.7 min on 4 vCPUs (Intel Xeon).", "r²SCAN single point with electric field gradients on a coarser k-mesh as a check (6 atoms, 1,210 k-points): 21 s on 4 vCPUs (Intel Xeon).", "r²SCAN single point (6 atoms, 576 k-points): 15 s on 4 vCPUs (Intel Xeon).", "Together these used 9.1 vCPU-minutes."]}}